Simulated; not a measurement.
{"material": "Zn on AlGaAs₂(001)", "family": "semiconductors under one contact", "design": {"semiconductor": "AlGaAs2", "face": "(001)", "contact": "Zn"}, "name": "Zn on AlGaAs₂(001)", "semiconductor": "AlGaAs2", "semiconductor_face": "(001)", "contact": "Zn", "contact_structure": "hcp", "contact_space_group": "P6_3/mmc", "spin": "none, so any magnetic order is left out", "terminating_element": null, "segregated_element": null, "method": "Periodic cells of alternating semiconductor and contact, each with two interfaces and its own orientation of the contact, which takes the strain. The learned potential PET-MAD chose each cell's endings and arrangement. Our DFT code then relaxed all but the semiconductor's middle in r²SCAN (PAW, 480 eV). A barrier joins r²SCAN's Fermi level to the bulk's HSE06 band edges through the electrostatic potential in that middle, with spin–orbit coupling in the valence edge. It and the interface energy are means of the cell's two interfaces. The interface energy is against the bulk semiconductor and the strained contact, whose strain energy is r²SCAN's, at the chemical potentials given, which are in the middle of any range that is left free, and against the pure element for any added atoms. What any stress in that crystal adds to their difference is taken out. The comparison with measurements doesn't test that strain energy. The interface energy with no reservoir has each cell at the potentials that favour it least, of those that the two crystals allow with the difference between the two mixed elements held as given. A relaxation has settled once its forces are under 0.12 eV/Å and the next step promises under 0.03 eV, or once they are under 0.35 eV/Å and two steps have gained under 0.03 eV.", "check_against_measurements": {"summary": "The calculated electron barriers were compared with 84 published values, for cleanly laid metals and a few silicides on 16 semiconductors, and their difference between two semiconductors under one contact was 0.42 eV off (root mean square), or 0.38 eV without two partly finished cases. Diamond, SiC, GaN and ZnO were then set aside, as their barriers had been 0.6 to 1.2 eV off in separate checks of changing the contact, and on the other eleven it was 0.30 eV off, against 0.58 eV for predicting none, with barriers that were 0.16 eV too low on average, and nearly 0.4 eV on ZnS, ZnTe and CdTe. The difference between two contacts on one III–V crystal was worse than predicting none, and so was that between two nitrides or other such compounds on Si or Ge. On Ge, counting a later comparison, six of the seven contacts that were calculated under 0.35 eV measure 0.49 to 0.60. The ordered alloys, InAs, GaSb, AlSb, AlP, BP, BAs, BeTe, CdSe, the polar faces of CdS, compound contacts on any of these but Si and Ge, hole barriers, interface energies and the effect of changing the face are unchecked.", "properties": {"electron barrier": {"bar": "missed, with an error in a change of 0.42 eV, against a bar of 0.40 and 1.50 for predicting no change, once two partly finished cases are counted", "least_change_taken_as_resolved": "0.45 eV"}}, "failed": {"a barrier's change between two contacts on one III–V crystal": "an error in a change of 0.22 eV, against a bar of 0.40 and 0.17 for predicting no change", "a barrier's change between two nitrides or other such compounds on Si or Ge": "an error in a change of 0.36 eV, against a bar of 0.40 and 0.26 for predicting no change"}}, "notes": ["arsenic's chemical potential is against its layers as r²SCAN relaxed them, which lie much further apart than in grey arsenic", "every interface is clean and at 0 K; the search lets the outer 3 to 4 Å of each crystal mix, which for a reactive metal can take up most or all of the contact, as that may be only 11 Å thick", "the search is short and can miss the lowest arrangement, and the barriers have no image lowering or band bending", "the k-mesh is shifted to leave out the zone's centre, so states at a band's very edge aren't sampled; a negative barrier means that the Fermi level lies in the band, and its size is rough", "VASP supplied the band edges' small steps from the k-mesh to the true extrema, and the spin–orbit shift", "the two mixed elements' chemical potentials differ as the energies of formation of AlAs and GaAs do, or as nearly as the contact allows", "AlGaAs₂ is an ordered crystal, which stands for the alloy with equal parts", "a parent compound's calculated gap is 0.2 to 0.4 eV too narrow, so this crystal's is probably narrower than the real alloy's"], "caution": "Some of these results are doubtful; see the notes after them.", "electron_barrier_eV": 1.13, "hole_barrier_eV": 0.61, "hse06_band_gap_eV": 1.74, "interface_energy_J_per_m2": 0.48, "interface_energy_with_no_reservoir_J_per_m2": 0.7, "values_are": "means over the cells", "cells_without_a_result": 0, "barrier_standard_error_eV": 0.07, "barrier_standard_error_is": "from the difference between a cell's two interfaces", "chemical_potentials_against_the_elements_eV": {"Al": -0.79, "Ga": -0.45, "As": -0.45, "Zn": 0.0}, "cells": [{"contact_face": "(10-10)", "contact_strains_percent": [6.1, -3.4], "area_angstrom2": 64.5, "formula": "Al16As36Ga16Zn50", "electron_barrier_eV": 1.15, "hole_barrier_eV": 0.59, "interface_energy_J_per_m2": 0.57, "rough_electron_barriers_at_the_semiconductors_upper_and_lower_faces_from_the_field_in_its_middle_eV": [0.89, 1.42], "k_mesh": [6, 2, 1], "largest_force_eV_per_angstrom": 0.103, "relaxation_settled": true, "thickest_mixed_layer_angstrom": 0.0, "contact_atoms": 50, "contact_atoms_over_3.6_angstrom_from_the_semiconductors": 37, "structure_from_the_learned_potential": {"lattice_angstrom": [[4.015, 4.015, 0.0], [-8.029, 8.029, 0.0], [1.698, -1.66, 36.442]], "species": ["Zn", "Zn", "Zn", "Zn", "Zn", "Zn", "Zn", "Zn", "Zn", "Zn", "Zn", "Zn", "Zn", "Zn", "As", "As", "As", "As", "Al", "Al", "Al", "Al", "As", "As", "As", "As", "Ga", "Ga", "Ga", "Ga", "As", "As", "As", "As", "Al", "Al", "Al", "Al", "As", "As", "As", "As", "Ga", "Ga", "Ga", "Ga", "As", "As", "As", "As", "Al", "Al", "Al", "Al", "As", "As", "As", "As", "Ga", "Ga", "Ga", "Ga", "As", "As", "As", "As", "Al", "Al", "Al", "Al", "As", "As", "As", "As", "Ga", "Ga", "Ga", "Ga", "As", "As", "As", "As", "Zn", "Zn", "Zn", "Zn", "Zn", "Zn", "Zn", "Zn", "Zn", "Zn", "Zn", "Zn", "Zn", "Zn", "Zn", "Zn", "Zn", "Zn", "Zn", "Zn", "Zn", "Zn", "Zn", "Zn", "Zn", "Zn", "Zn", "Zn", "Zn", "Zn", "Zn", "Zn", "Zn", "Zn", "Zn", "Zn"], "cartesian_positions_angstrom": [[-4.474, 8.511, -14.979], [-6.971, 9.053, -14.794], [2.551, 5.526, -14.712], [-1.899, 7.925, -14.584], [-0.04, 6.075, -14.679], [0.486, 3.489, -14.96], [-3.94, 5.949, -14.674], [-5.046, 10.975, -14.768], [-2.078, 4.089, -14.562], [-2.516, 10.501, -14.709], [0.0, 8.033, -12.782], [-3.949, 7.876, -12.615], [-8.022, 8.032, -12.655], [-0.058, 4.174, -12.608], [-5.998, 8.039, -11.369], [-1.943, 8.026, -11.329], [1.996, 4.015, -11.37], [-2.069, 4.027, -11.328], [-6.024, 6.041, -9.935], [-6.024, 10.042, -9.938], [-2.01, 6.028, -9.91], [2.009, 6.014, -9.934], [-4.017, 10.04, -8.523], [0.004, 6.016, -8.513], [0.0, 2.011, -8.522], [-4.022, 6.036, -8.511], [-4.012, 12.047, -7.099], [0.0, 8.033, -7.099], [-4.015, 8.037, -7.091], [0.004, 4.014, -7.091], [-2.005, 8.03, -5.662], [-6.022, 8.032, -5.661], [2.013, 4.014, -5.663], [-2.007, 4.014, -5.664], [-2.007, 6.022, -4.256], [-2.007, 10.037, -4.256], [2.007, 2.007, -4.256], [2.007, 6.022, -4.256], [0.0, 6.022, -2.844], [-4.015, 6.022, -2.844], [-4.015, 10.037, -2.844], [0.0, 2.007, -2.844], [0.0, 8.029, -1.422], [-4.015, 8.029, -1.422], [0.0, 0.0, -1.422], [0.0, 4.015, -1.422], [-2.007, 8.029, 0.0], [-6.022, 8.029, 0.0], [2.007, 4.015, 0.0], [-2.007, 4.015, 0.0], [-2.007, 6.022, 1.411], [-2.007, 10.037, 1.411], [2.007, 2.007, 1.411], [2.007, 6.022, 1.411], [0.0, 6.022, 2.822], [-4.015, 6.022, 2.822], [-4.015, 10.037, 2.822], [0.0, 2.007, 2.822], [0.0, 8.029, 4.245], [-4.015, 8.029, 4.245], [0.0, 0.0, 4.245], [0.0, 4.015, 4.245], [-2.007, 8.027, 5.67], [-6.024, 8.033, 5.68], [2.011, 4.007, 5.681], [-2.006, 4.008, 5.67], [-2.002, 6.018, 7.067], [-2.018, 10.035, 7.074], [-1.998, 2.004, 7.081], [2.0, 2.005, 7.106], [-4.013, 6.0, 8.473], [0.001, 6.008, 8.487], [-4.005, 10.024, 8.52], [-0.016, 2.036, 8.532], [-3.958, 4.0, 9.883], [-4.02, 7.983, 9.898], [3.936, 4.023, 9.913], [0.026, 4.054, 9.971], [-6.053, 7.981, 11.338], [2.011, 4.016, 11.43], [-1.975, 7.962, 11.414], [-2.021, 4.064, 11.447], [1.991, 1.981, 12.7], [-0.632, 6.29, 12.81], [-1.997, 2.025, 12.749], [-3.153, 5.819, 12.787], [-6.068, 6.013, 12.808], [-4.14, 8.233, 13.202], [-0.767, 0.835, 14.832], [-4.147, 10.359, 14.733], [-6.292, 8.276, 14.86], [0.675, 5.297, 14.811], [-4.459, 6.363, 14.92], [-1.227, 3.341, 14.908], [-1.828, 5.818, 15.084], [-3.762, 3.852, 15.012], [1.24, 2.821, 14.984], [-2.282, 8.449, 15.019], [-0.168, 6.273, 17.186], [1.648, 4.447, 17.114], [-2.821, 6.868, 17.167], [-5.326, 7.365, 17.132], [0.178, -0.176, 17.172], [-4.783, 4.855, 17.262], [-2.182, 4.222, 17.203], [-3.313, 9.386, 17.175], [2.244, 1.842, 17.162], [-0.363, 2.374, 17.232], [-1.776, 5.826, 19.332], [0.726, 5.357, 19.467], [-4.396, 6.43, 19.396], [-6.252, 8.291, 19.349], [-0.793, 0.834, 19.474], [-2.361, 8.45, 19.375], [-3.79, 3.835, 19.479], [-4.206, 10.313, 19.424], [1.218, 2.874, 19.339], [-1.285, 3.328, 19.515]]}, "structure_relaxed_in_r2scan": {"lattice_angstrom": [[4.015, 4.015, 0.0], [-8.029, 8.029, 0.0], [1.674, -1.674, 36.298]], "species": ["Zn", "Zn", "Zn", "Zn", "Zn", "Zn", "Zn", "Zn", "Zn", "Zn", "Zn", "Zn", "Zn", "Zn", "As", "As", "As", "As", "Al", "Al", "Al", "Al", "As", "As", "As", "As", "Ga", "Ga", "Ga", "Ga", "As", "As", "As", "As", "Al", "Al", "Al", "Al", "As", "As", "As", "As", "Ga", "Ga", "Ga", "Ga", "As", "As", "As", "As", "Al", "Al", "Al", "Al", "As", "As", "As", "As", "Ga", "Ga", "Ga", "Ga", "As", "As", "As", "As", "Al", "Al", "Al", "Al", "As", "As", "As", "As", "Ga", "Ga", "Ga", "Ga", "As", "As", "As", "As", "Zn", "Zn", "Zn", "Zn", "Zn", "Zn", "Zn", "Zn", "Zn", "Zn", "Zn", "Zn", "Zn", "Zn", "Zn", "Zn", "Zn", "Zn", "Zn", "Zn", "Zn", "Zn", "Zn", "Zn", "Zn", "Zn", "Zn", "Zn", "Zn", "Zn", "Zn", "Zn", "Zn", "Zn", "Zn", "Zn"], "cartesian_positions_angstrom": [[-4.453, 8.529, -14.936], [-6.94, 9.076, -14.752], [2.581, 5.523, -14.742], [-1.884, 7.93, -14.637], [-0.04, 6.084, -14.702], [0.486, 3.498, -14.932], [-3.937, 5.952, -14.687], [-5.042, 10.978, -14.74], [-2.072, 4.083, -14.564], [-2.516, 10.528, -14.736], [-0.024, 8.007, -12.797], [-3.961, 7.86, -12.586], [-8.014, 8.036, -12.664], [-0.063, 4.159, -12.605], [-6.014, 8.032, -11.348], [-1.951, 8.03, -11.319], [1.999, 4.006, -11.375], [-2.08, 4.026, -11.339], [-6.034, 6.034, -9.922], [-6.022, 10.04, -9.933], [-2.015, 6.027, -9.918], [2.008, 6.011, -9.946], [-4.024, 10.038, -8.505], [0.004, 6.009, -8.513], [-0.003, 2.01, -8.517], [-4.023, 6.033, -8.502], [-4.018, 12.048, -7.096], [-0.001, 8.027, -7.102], [-4.02, 8.034, -7.084], [0.001, 4.011, -7.091], [-2.006, 8.029, -5.666], [-6.028, 8.032, -5.662], [2.007, 4.014, -5.664], [-2.01, 4.014, -5.668], [-2.007, 6.022, -4.256], [-2.007, 10.037, -4.256], [2.007, 2.007, -4.256], [2.007, 6.022, -4.256], [0.0, 6.022, -2.844], [-4.015, 6.022, -2.844], [-4.015, 10.037, -2.844], [0.0, 2.007, -2.844], [0.0, 8.029, -1.422], [-4.015, 8.029, -1.422], [0.0, 0.0, -1.422], [0.0, 4.015, -1.422], [-2.007, 8.029, 0.0], [-6.022, 8.029, 0.0], [2.007, 4.015, 0.0], [-2.007, 4.015, 0.0], [-2.007, 6.022, 1.411], [-2.007, 10.037, 1.411], [2.007, 2.007, 1.411], [2.007, 6.022, 1.411], [0.0, 6.022, 2.822], [-4.015, 6.022, 2.822], [-4.015, 10.037, 2.822], [0.0, 2.007, 2.822], [0.0, 8.029, 4.245], [-4.015, 8.029, 4.245], [0.0, 0.0, 4.245], [0.0, 4.015, 4.245], [-2.007, 8.029, 5.667], [-6.025, 8.036, 5.679], [2.012, 4.006, 5.679], [-2.007, 4.006, 5.663], [-1.999, 6.015, 7.063], [-2.014, 10.035, 7.078], [-1.996, 2.005, 7.084], [2.006, 2.006, 7.113], [-4.007, 6.005, 8.474], [0.0, 6.002, 8.483], [-3.998, 10.025, 8.53], [-0.01, 2.037, 8.535], [-3.973, 3.995, 9.876], [-4.024, 7.982, 9.913], [3.946, 4.028, 9.926], [0.015, 4.051, 9.983], [-6.039, 7.987, 11.358], [2.011, 4.021, 11.436], [-1.968, 7.98, 11.408], [-2.047, 4.042, 11.431], [2.034, 1.987, 12.733], [-0.622, 6.435, 12.906], [-1.996, 2.031, 12.783], [-3.092, 5.77, 12.849], [-6.027, 6.002, 12.819], [-4.128, 8.222, 13.298], [-0.768, 0.852, 14.861], [-4.168, 10.358, 14.808], [-6.308, 8.26, 14.905], [0.678, 5.316, 14.85], [-4.456, 6.334, 14.948], [-1.206, 3.359, 14.941], [-1.828, 5.806, 15.13], [-3.734, 3.855, 15.044], [1.236, 2.845, 14.995], [-2.255, 8.421, 15.077], [-0.176, 6.3, 17.142], [1.643, 4.449, 17.09], [-2.823, 6.869, 17.15], [-5.304, 7.387, 17.115], [0.167, -0.178, 17.114], [-4.775, 4.868, 17.214], [-2.197, 4.216, 17.174], [-3.341, 9.379, 17.171], [2.236, 1.868, 17.127], [-0.364, 2.344, 17.208], [-1.77, 5.836, 19.258], [0.723, 5.359, 19.344], [-4.38, 6.409, 19.324], [-6.279, 8.308, 19.279], [-0.798, 0.846, 19.391], [-2.349, 8.452, 19.298], [-3.782, 3.82, 19.372], [-4.24, 10.344, 19.36], [1.214, 2.881, 19.264], [-1.28, 3.32, 19.428]]}}, {"contact_face": "(0001)", "contact_strains_percent": [5.8, 1.8], "area_angstrom2": 96.7, "formula": "Al24As54Ga24Zn75", "electron_barrier_eV": 1.13, "hole_barrier_eV": 0.61, "interface_energy_J_per_m2": 0.46, "k_mesh": [4, 2, 1], "largest_force_eV_per_angstrom": 0.062, "relaxation_settled": true, "thickest_mixed_layer_angstrom": 0.0, "contact_atoms": 75, "contact_atoms_over_3.6_angstrom_from_the_semiconductors": 56, "structure_from_the_learned_potential": {"lattice_angstrom": [[-8.029, 0.0, 0.0], [-4.015, -12.044, 0.0], [4.013, 0.251, 36.494]], "species": ["Zn", "Zn", "Zn", "Zn", "Zn", "Zn", "Zn", "Zn", "Zn", "Zn", "Zn", "Zn", "Zn", "Zn", "Zn", "Zn", "Zn", "Zn", "Zn", "Zn", "Zn", "Zn", "Zn", "As", "As", "As", "As", "As", "As", "Al", "Al", "Al", "Al", "Al", "Al", "As", "As", "As", "As", "As", "As", "Ga", "Ga", "Ga", "Ga", "Ga", "Ga", "As", "As", "As", "As", "As", "As", "Al", "Al", "Al", "Al", "Al", "Al", "As", "As", "As", "As", "As", "As", "Ga", "Ga", "Ga", "Ga", "Ga", "Ga", "As", "As", "As", "As", "As", "As", "Al", "Al", "Al", "Al", "Al", "Al", "As", "As", "As", "As", "As", "As", "Ga", "Ga", "Ga", "Ga", "Ga", "Ga", "As", "As", "As", "As", "As", "As", "Al", "Al", "Al", "Al", "Al", "Al", "As", "As", "As", "As", "As", "As", "Ga", "Ga", "Ga", "Ga", "Ga", "Ga", "As", "As", "As", "As", "As", "As", "Zn", "Zn", "Zn", "Zn", "Zn", "Zn", "Zn", "Zn", "Zn", "Zn", "Zn", "Zn", "Zn", "Zn", "Zn", "Zn", "Zn", "Zn", "Zn", "Zn", "Zn", "Zn", "Zn", "Zn", "Zn", "Zn", "Zn", "Zn", "Zn", "Zn", "Zn", "Zn", "Zn", "Zn", "Zn", "Zn", "Zn", "Zn", "Zn", "Zn", "Zn", "Zn", "Zn", "Zn", "Zn", "Zn", "Zn", "Zn", "Zn", "Zn", "Zn", "Zn"], "cartesian_positions_angstrom": [[-8.028, -8.264, -15.12], [-8.018, -3.601, -15.135], [-10.744, -8.489, -15.07], [-5.312, -8.491, -15.066], [-9.39, -11.145, -15.044], [-6.642, -11.127, -15.048], [-4.0, -10.94, -14.996], [-5.372, -3.685, -14.909], [-2.635, -3.682, -14.902], [-1.293, -1.346, -14.816], [-4.002, -1.43, -14.806], [-6.717, -1.352, -14.816], [-6.68, -5.951, -14.667], [-4.003, -6.033, -14.755], [-9.355, -5.946, -14.673], [-9.343, -9.5, -13.168], [-6.712, -9.504, -13.158], [-4.005, -7.855, -12.833], [-8.029, -11.812, -12.788], [-8.023, -0.158, -12.7], [-4.014, -4.151, -12.719], [-8.027, -4.464, -12.674], [-8.022, -7.237, -12.617], [-6.02, -4.006, -11.402], [-2.019, 0.018, -11.395], [-2.006, -4.005, -11.404], [-6.002, 0.013, -11.388], [-5.954, -7.986, -11.323], [-10.086, -7.987, -11.321], [-6.011, -2.006, -9.964], [-2.021, -2.003, -9.968], [-6.006, -10.052, -9.913], [-10.045, -10.052, -9.914], [-6.009, -5.934, -9.906], [-2.022, -5.934, -9.908], [-8.031, -1.998, -8.558], [-4.015, -2.01, -8.536], [-8.026, -10.033, -8.526], [-8.03, -6.019, -8.524], [-4.011, -10.034, -8.5], [-4.014, -6.027, -8.497], [-4.012, -0.006, -7.102], [-8.028, -3.996, -7.107], [-8.028, -0.014, -7.097], [-8.027, -8.029, -7.096], [-4.013, -3.999, -7.088], [-4.012, -8.033, -7.077], [-10.03, -8.029, -5.664], [-2.001, -4.012, -5.67], [-6.024, -8.029, -5.664], [-6.025, -4.012, -5.67], [-10.034, -12.047, -5.671], [-6.021, -12.047, -5.67], [-10.037, -10.037, -4.256], [-2.007, -6.022, -4.256], [-6.022, -10.037, -4.256], [-6.022, -6.022, -4.256], [-6.022, -2.007, -4.256], [-2.007, -2.007, -4.256], [-8.029, -10.037, -2.844], [-8.029, -6.022, -2.844], [-4.015, -10.037, -2.844], [-4.015, -6.022, -2.844], [-4.015, -2.007, -2.844], [-8.029, -2.007, -2.844], [-8.029, -8.029, -1.422], [-8.029, -4.015, -1.422], [-4.015, -8.029, -1.422], [-4.015, -4.015, -1.422], [-8.029, -12.044, -1.422], [0.0, 0.0, -1.422], [-10.037, -8.029, 0.0], [-2.007, -4.015, 0.0], [-6.022, -8.029, 0.0], [-6.022, -4.015, 0.0], [-10.037, -12.044, 0.0], [-6.022, -12.044, 0.0], [-10.037, -10.037, 1.411], [-2.007, -6.022, 1.411], [-6.022, -10.037, 1.411], [-6.022, -6.022, 1.411], [-6.022, -2.007, 1.411], [-2.007, -2.007, 1.411], [-8.029, -10.037, 2.822], [-8.029, -6.022, 2.822], [-4.015, -10.037, 2.822], [-4.015, -6.022, 2.822], [-4.015, -2.007, 2.822], [-8.029, -2.007, 2.822], [-8.029, -8.029, 4.245], [-8.029, -4.015, 4.245], [-4.015, -8.029, 4.245], [-4.015, -4.015, 4.245], [-8.029, -12.044, 4.245], [0.0, 0.0, 4.245], [-10.036, -8.039, 5.668], [-2.004, -4.015, 5.672], [-6.023, -8.037, 5.668], [-6.025, -4.013, 5.673], [-10.042, -12.047, 5.675], [-6.016, -12.046, 5.675], [-6.035, -6.028, 7.069], [-10.028, -6.03, 7.068], [-10.043, -10.041, 7.088], [-6.02, -10.039, 7.087], [-6.038, -2.008, 7.095], [-1.995, -2.008, 7.093], [-4.016, -6.013, 8.459], [-4.015, -1.986, 8.475], [-8.031, -10.047, 8.497], [-8.032, -6.022, 8.502], [-4.017, -10.066, 8.522], [-8.032, -2.03, 8.539], [-4.012, -8.012, 9.863], [-4.012, -3.997, 9.861], [-8.029, -8.036, 9.89], [-8.027, -12.042, 9.932], [-8.027, -4.048, 9.973], [-8.026, -0.025, 9.979], [-2.062, -4.066, 11.338], [-5.963, -4.067, 11.336], [-6.002, -8.043, 11.406], [-10.056, -8.046, 11.408], [-5.998, -0.017, 11.385], [-2.026, -0.014, 11.385], [-5.823, -2.06, 12.615], [-5.584, -5.993, 12.718], [-2.447, -5.996, 12.714], [-2.212, -2.055, 12.615], [-6.011, -10.085, 12.732], [-10.061, -10.091, 12.733], [-8.028, -7.368, 12.961], [-4.012, -1.693, 14.631], [-4.009, -11.367, 14.769], [-4.01, -6.581, 14.735], [-5.386, -4.02, 14.569], [-2.626, -4.01, 14.553], [-8.019, -4.026, 14.792], [-8.026, -9.136, 14.816], [-5.33, -9.015, 14.941], [-9.357, -11.425, 14.917], [-10.722, -9.01, 14.938], [-9.362, -6.425, 15.002], [-6.689, -11.426, 14.914], [-1.295, -1.68, 14.956], [-6.684, -6.452, 15.007], [-6.718, -1.68, 14.958], [-5.327, -1.054, 17.105], [-8.018, -1.014, 17.151], [-6.67, -3.414, 17.062], [-2.68, -1.054, 17.105], [-1.338, -3.417, 17.056], [-8.016, -5.765, 17.151], [-4.004, -3.44, 16.816], [-2.686, -5.787, 17.184], [-9.346, -8.18, 17.073], [-5.319, -5.782, 17.18], [-4.01, -8.154, 17.064], [-10.705, -10.626, 17.152], [-6.698, -8.185, 17.083], [-5.327, -10.632, 17.148], [-8.017, -10.602, 17.117], [-9.345, -11.471, 19.288], [-4.004, -11.43, 19.274], [-6.697, -1.794, 19.371], [-6.694, -11.47, 19.284], [-1.31, -1.797, 19.372], [-8.018, -4.179, 19.297], [-4.004, -1.758, 19.264], [-2.666, -4.098, 19.224], [-9.352, -6.518, 19.415], [-5.343, -4.099, 19.23], [-3.999, -6.387, 19.393], [-10.718, -8.932, 19.268], [-6.671, -6.519, 19.414], [-5.331, -8.949, 19.273], [-8.027, -9.026, 19.262]]}, "structure_relaxed_in_r2scan": {"lattice_angstrom": [[-8.029, 0.0, 0.0], [-4.015, -12.044, 0.0], [4.017, 0.23, 36.46]], "species": ["Zn", "Zn", "Zn", "Zn", "Zn", "Zn", "Zn", "Zn", "Zn", "Zn", "Zn", "Zn", "Zn", "Zn", "Zn", "Zn", "Zn", "Zn", "Zn", "Zn", "Zn", "Zn", "Zn", "As", "As", "As", "As", "As", "As", "Al", "Al", "Al", "Al", "Al", "Al", "As", "As", "As", "As", "As", "As", "Ga", "Ga", "Ga", "Ga", "Ga", "Ga", "As", "As", "As", "As", "As", "As", "Al", "Al", "Al", "Al", "Al", "Al", "As", "As", "As", "As", "As", "As", "Ga", "Ga", "Ga", "Ga", "Ga", "Ga", "As", "As", "As", "As", "As", "As", "Al", "Al", "Al", "Al", "Al", "Al", "As", "As", "As", "As", "As", "As", "Ga", "Ga", "Ga", "Ga", "Ga", "Ga", "As", "As", "As", "As", "As", "As", "Al", "Al", "Al", "Al", "Al", "Al", "As", "As", "As", "As", "As", "As", "Ga", "Ga", "Ga", "Ga", "Ga", "Ga", "As", "As", "As", "As", "As", "As", "Zn", "Zn", "Zn", "Zn", "Zn", "Zn", "Zn", "Zn", "Zn", "Zn", "Zn", "Zn", "Zn", "Zn", "Zn", "Zn", "Zn", "Zn", "Zn", "Zn", "Zn", "Zn", "Zn", "Zn", "Zn", "Zn", "Zn", "Zn", "Zn", "Zn", "Zn", "Zn", "Zn", "Zn", "Zn", "Zn", "Zn", "Zn", "Zn", "Zn", "Zn", "Zn", "Zn", "Zn", "Zn", "Zn", "Zn", "Zn", "Zn", "Zn", "Zn", "Zn"], "cartesian_positions_angstrom": [[-8.029, -8.257, -15.1], [-8.028, -3.549, -15.038], [-10.748, -8.528, -15.034], [-5.312, -8.529, -15.032], [-9.401, -11.13, -15.033], [-6.666, -11.141, -15.038], [-4.014, -10.936, -15.004], [-5.378, -3.656, -14.875], [-2.643, -3.658, -14.89], [-1.308, -1.311, -14.845], [-4.007, -1.424, -14.759], [-6.712, -1.322, -14.822], [-6.689, -5.948, -14.757], [-4.004, -6.046, -14.73], [-9.347, -5.937, -14.781], [-9.322, -9.489, -13.143], [-6.747, -9.479, -13.143], [-4.018, -7.826, -12.808], [-8.026, -11.788, -12.77], [-8.024, -0.179, -12.711], [-4.007, -4.191, -12.708], [-8.017, -4.575, -12.67], [-8.029, -7.218, -12.622], [-6.02, -4.009, -11.412], [-2.009, 0.016, -11.391], [-1.991, -4.003, -11.421], [-6.012, 0.011, -11.388], [-5.963, -7.988, -11.313], [-10.096, -7.99, -11.32], [-6.006, -2.015, -9.972], [-2.017, -2.013, -9.974], [-5.999, -10.056, -9.918], [-10.055, -10.056, -9.92], [-5.998, -5.925, -9.914], [-2.026, -5.922, -9.92], [-8.027, -2.003, -8.552], [-4.011, -2.013, -8.532], [-8.028, -10.034, -8.528], [-8.029, -6.02, -8.528], [-4.012, -10.039, -8.488], [-4.01, -6.026, -8.487], [-4.013, -0.005, -7.109], [-8.028, -4.002, -7.112], [-8.028, -0.019, -7.096], [-8.028, -8.029, -7.105], [-4.012, -4.0, -7.09], [-4.012, -8.033, -7.076], [-10.029, -8.029, -5.668], [-2.001, -4.012, -5.673], [-6.027, -8.029, -5.669], [-6.025, -4.013, -5.674], [-10.033, -12.046, -5.674], [-6.024, -12.046, -5.674], [-10.037, -10.037, -4.256], [-2.007, -6.022, -4.256], [-6.022, -10.037, -4.256], [-6.022, -6.022, -4.256], [-6.022, -2.007, -4.256], [-2.007, -2.007, -4.256], [-8.029, -10.037, -2.844], [-8.029, -6.022, -2.844], [-4.015, -10.037, -2.844], [-4.015, -6.022, -2.844], [-4.015, -2.007, -2.844], [-8.029, -2.007, -2.844], [-8.029, -8.029, -1.422], [-8.029, -4.015, -1.422], [-4.015, -8.029, -1.422], [-4.015, -4.015, -1.422], [-8.029, -12.044, -1.422], [0.0, 0.0, -1.422], [-10.037, -8.029, 0.0], [-2.007, -4.015, 0.0], [-6.022, -8.029, 0.0], [-6.022, -4.015, 0.0], [-10.037, -12.044, 0.0], [-6.022, -12.044, 0.0], [-10.037, -10.037, 1.411], [-2.007, -6.022, 1.411], [-6.022, -10.037, 1.411], [-6.022, -6.022, 1.411], [-6.022, -2.007, 1.411], [-2.007, -2.007, 1.411], [-8.029, -10.037, 2.822], [-8.029, -6.022, 2.822], [-4.015, -10.037, 2.822], [-4.015, -6.022, 2.822], [-4.015, -2.007, 2.822], [-8.029, -2.007, 2.822], [-8.029, -8.029, 4.245], [-8.029, -4.015, 4.245], [-4.015, -8.029, 4.245], [-4.015, -4.015, 4.245], [-8.029, -12.044, 4.245], [0.0, 0.0, 4.245], [-10.036, -8.034, 5.663], [-2.005, -4.01, 5.67], [-6.023, -8.035, 5.664], [-6.025, -4.011, 5.671], [-10.043, -12.05, 5.67], [-6.016, -12.05, 5.671], [-6.035, -6.028, 7.075], [-10.027, -6.026, 7.073], [-10.044, -10.039, 7.081], [-6.015, -10.039, 7.083], [-6.036, -2.009, 7.104], [-1.995, -2.008, 7.104], [-4.016, -6.014, 8.467], [-4.016, -1.985, 8.486], [-8.03, -10.049, 8.478], [-8.033, -6.005, 8.513], [-4.014, -10.068, 8.519], [-8.031, -2.026, 8.552], [-4.012, -8.018, 9.861], [-4.017, -4.002, 9.878], [-8.033, -8.042, 9.87], [-8.028, -12.027, 9.931], [-8.031, -4.035, 10.004], [-8.027, -0.02, 9.99], [-2.07, -4.061, 11.35], [-5.964, -4.063, 11.351], [-6.018, -8.067, 11.377], [-10.044, -8.069, 11.39], [-5.996, -0.004, 11.374], [-2.031, -0.0, 11.373], [-5.703, -2.042, 12.612], [-5.558, -6.02, 12.691], [-2.466, -6.017, 12.696], [-2.322, -2.036, 12.611], [-6.047, -10.078, 12.751], [-10.031, -10.089, 12.759], [-8.024, -7.39, 12.949], [-4.005, -1.724, 14.642], [-4.006, -11.346, 14.787], [-4.01, -6.536, 14.728], [-5.37, -4.029, 14.628], [-2.626, -4.03, 14.609], [-8.014, -4.044, 14.872], [-8.016, -9.135, 14.815], [-5.305, -8.966, 14.929], [-9.348, -11.421, 14.909], [-10.729, -8.969, 14.944], [-9.352, -6.451, 14.999], [-6.688, -11.431, 14.896], [-1.27, -1.679, 14.92], [-6.685, -6.456, 15.002], [-6.725, -1.685, 14.936], [-5.327, -1.046, 17.071], [-8.022, -1.013, 17.142], [-6.668, -3.379, 17.076], [-2.676, -1.038, 17.065], [-1.347, -3.391, 17.064], [-8.023, -5.767, 17.124], [-3.998, -3.402, 16.899], [-2.689, -5.766, 17.154], [-9.344, -8.207, 17.062], [-5.317, -5.782, 17.146], [-4.005, -8.153, 17.108], [-10.721, -10.62, 17.109], [-6.69, -8.187, 17.064], [-5.329, -10.632, 17.095], [-8.019, -10.597, 17.086], [-9.348, -11.459, 19.25], [-4.008, -11.433, 19.258], [-6.697, -1.774, 19.358], [-6.694, -11.455, 19.244], [-1.309, -1.766, 19.357], [-8.018, -4.162, 19.301], [-4.005, -1.736, 19.283], [-2.664, -4.105, 19.282], [-9.359, -6.507, 19.409], [-5.335, -4.11, 19.257], [-3.998, -6.445, 19.354], [-10.703, -9.022, 19.298], [-6.678, -6.514, 19.401], [-5.333, -9.016, 19.291], [-8.025, -9.005, 19.251]]}}, {"contact_face": "(0001)", "contact_strains_percent": [0.5, -5.4], "area_angstrom2": 96.7, "formula": "Al24As54Ga24Zn94", "electron_barrier_eV": 1.19, "hole_barrier_eV": 0.55, "interface_energy_J_per_m2": 0.46, "rough_electron_barriers_at_the_semiconductors_upper_and_lower_faces_from_the_field_in_its_middle_eV": [1.09, 1.29], "k_mesh": [4, 4, 1], "largest_force_eV_per_angstrom": 0.068, "relaxation_settled": true, "thickest_mixed_layer_angstrom": 0.0, "contact_atoms": 94, "contact_atoms_over_3.6_angstrom_from_the_semiconductors": 71, "structure_from_the_learned_potential": {"lattice_angstrom": [[4.015, 8.029, 0.0], [-8.029, 8.029, 0.0], [1.802, -1.419, 39.487]], "species": ["Zn", "Zn", "Zn", "Zn", "Zn", "Zn", "Zn", "Zn", "Zn", "Zn", "Zn", "Zn", "Zn", "Zn", "Zn", "Zn", "Zn", "Zn", "Zn", "Zn", "Zn", "Zn", "Zn", "Zn", "Zn", "Zn", "Zn", "Zn", "Zn", "Zn", "Zn", "Zn", "Zn", "Zn", "Zn", "Zn", "As", "As", "As", "As", "As", "As", "Al", "Al", "Al", "Al", "Al", "Al", "As", "As", "As", "As", "As", "As", "Ga", "Ga", "Ga", "Ga", "Ga", "Ga", "As", "As", "As", "As", "As", "As", "Al", "Al", "Al", "Al", "Al", "Al", "As", "As", "As", "As", "As", "As", "Ga", "Ga", "Ga", "Ga", "Ga", "Ga", "As", "As", "As", "As", "As", "As", "Al", "Al", "Al", "Al", "Al", "Al", "As", "As", "As", "As", "As", "As", "Ga", "Ga", "Ga", "Ga", "Ga", "Ga", "As", "As", "As", "As", "As", "As", "Al", "Al", "Al", "Al", "Al", "Al", "As", "As", "As", "As", "As", "As", "Ga", "Ga", "Ga", "Ga", "Ga", "Ga", "As", "As", "As", "As", "As", "As", "Zn", "Zn", "Zn", "Zn", "Zn", "Zn", "Zn", "Zn", "Zn", "Zn", "Zn", "Zn", "Zn", "Zn", "Zn", "Zn", "Zn", "Zn", "Zn", "Zn", "Zn", "Zn", "Zn", "Zn", "Zn", "Zn", "Zn", "Zn", "Zn", "Zn", "Zn", "Zn", "Zn", "Zn", "Zn", "Zn", "Zn", "Zn", "Zn", "Zn", "Zn", "Zn", "Zn", "Zn", "Zn", "Zn", "Zn", "Zn", "Zn", "Zn", "Zn", "Zn", "Zn", "Zn", "Zn", "Zn", "Zn", "Zn"], "cartesian_positions_angstrom": [[-4.322, 13.223, -17.351], [-6.777, 7.273, -17.303], [-4.065, 6.524, -17.072], [0.308, 7.834, -17.001], [2.838, 8.478, -16.994], [-0.602, 10.388, -16.951], [-1.703, 12.755, -17.38], [-3.243, 10.799, -17.065], [-2.096, 3.145, -16.914], [-2.344, 8.378, -17.024], [0.571, 2.512, -16.805], [-1.472, 5.78, -16.873], [-5.069, 9.074, -16.764], [1.113, 5.218, -16.873], [-5.299, 11.513, -15.685], [-3.88, 15.596, -15.046], [-1.077, 8.716, -14.85], [-4.372, 4.837, -15.12], [-3.028, 13.182, -14.944], [-5.353, 7.248, -14.747], [0.669, 10.479, -14.632], [-2.796, 6.847, -14.651], [-0.795, 2.089, -14.581], [1.632, 8.067, -14.585], [-0.088, 6.202, -14.582], [-3.679, 9.484, -14.624], [2.436, 5.638, -14.407], [-1.793, 4.438, -14.54], [-6.348, 9.684, -14.283], [-1.83, 11.066, -14.014], [-4.099, 11.795, -12.969], [0.028, 4.03, -12.828], [-0.024, 8.057, -12.575], [-4.039, 7.959, -12.553], [-0.01, 0.353, -12.626], [-3.928, 4.029, -12.538], [2.027, 4.008, -11.482], [-2.076, 12.012, -11.422], [-2.02, 8.017, -11.284], [-1.914, 4.04, -11.302], [2.018, 8.082, -11.322], [-6.06, 8.037, -11.304], [2.034, 6.005, -9.993], [-6.014, 10.078, -9.942], [-2.041, 14.025, -9.957], [-2.012, 10.052, -9.921], [-1.993, 6.02, -9.879], [-2.013, 2.042, -9.894], [-4.026, 14.036, -8.528], [-4.04, 6.01, -8.532], [0.041, 6.023, -8.527], [0.013, 2.027, -8.515], [-0.011, 10.051, -8.504], [-4.02, 10.054, -8.515], [-4.007, 16.063, -7.109], [-4.026, 8.026, -7.108], [0.012, 8.03, -7.097], [0.01, 4.027, -7.089], [-4.018, 12.047, -7.084], [-4.02, 4.024, -7.083], [-2.011, 12.046, -5.657], [-6.023, 8.028, -5.668], [2.01, 4.015, -5.656], [2.018, 8.031, -5.668], [-2.005, 4.018, -5.666], [-2.009, 8.027, -5.676], [-2.007, 10.037, -4.256], [-6.022, 6.022, -4.256], [-6.022, 10.037, -4.256], [2.007, 6.022, -4.256], [2.007, 10.037, -4.256], [-2.007, 6.022, -4.256], [0.0, 10.037, -2.844], [-4.015, 6.022, -2.844], [-4.015, 10.037, -2.844], [-4.015, 14.051, -2.844], [0.0, 2.007, -2.844], [0.0, 6.022, -2.844], [0.0, 12.044, -1.422], [-4.015, 8.029, -1.422], [-4.015, 12.044, -1.422], [0.0, 0.0, -1.422], [0.0, 4.015, -1.422], [0.0, 8.029, -1.422], [-2.007, 12.044, 0.0], [-6.022, 8.029, 0.0], [2.007, 4.015, 0.0], [2.007, 8.029, 0.0], [-2.007, 4.015, 0.0], [-2.007, 8.029, 0.0], [-2.007, 10.037, 1.411], [-6.022, 6.022, 1.411], [-6.022, 10.037, 1.411], [2.007, 6.022, 1.411], [2.007, 10.037, 1.411], [-2.007, 6.022, 1.411], [0.0, 10.037, 2.822], [-4.015, 6.022, 2.822], [-4.015, 10.037, 2.822], [-4.015, 14.051, 2.822], [0.0, 2.007, 2.822], [0.0, 6.022, 2.822], [0.0, 12.044, 4.245], [-4.015, 8.029, 4.245], [-4.015, 12.044, 4.245], [0.0, 0.0, 4.245], [0.0, 4.015, 4.245], [0.0, 8.029, 4.245], [-2.009, 12.043, 5.674], [-6.021, 8.018, 5.67], [2.008, 4.011, 5.672], [2.008, 8.027, 5.671], [-2.004, 4.014, 5.675], [-2.008, 8.027, 5.67], [2.013, 10.032, 7.083], [-6.028, 10.028, 7.072], [-2.016, 10.032, 7.08], [2.004, 6.022, 7.083], [-1.998, 6.024, 7.087], [-2.013, 14.048, 7.093], [-0.006, 10.035, 8.482], [0.012, 1.976, 8.5], [0.006, 6.023, 8.504], [-4.014, 6.028, 8.501], [-4.023, 14.037, 8.514], [-4.029, 10.02, 8.5], [0.011, 3.993, 9.895], [-3.991, 4.01, 9.898], [0.033, 8.042, 9.915], [4.005, 8.009, 9.948], [-4.013, 8.028, 9.936], [-4.073, 12.018, 9.92], [-1.979, 3.973, 11.33], [-1.975, 8.092, 11.34], [1.965, 3.954, 11.384], [1.997, 8.049, 11.397], [-2.026, 12.065, 11.389], [-6.014, 7.927, 11.474], [-2.128, 6.012, 12.504], [-4.75, 5.924, 12.577], [-3.268, 14.01, 12.623], [2.079, 5.99, 12.61], [-6.149, 10.0, 12.709], [-1.852, 10.058, 12.714], [-2.047, 2.014, 12.725], [-1.78, 7.79, 14.39], [0.119, 2.985, 14.682], [-1.082, 11.951, 14.573], [0.832, 7.262, 14.772], [3.44, 6.79, 14.675], [-3.678, 12.424, 14.832], [-4.327, 8.168, 15.23], [-3.427, 5.855, 14.714], [-6.932, 8.641, 14.837], [-2.446, 3.48, 14.857], [-0.052, 9.605, 14.68], [-0.812, 5.386, 14.868], [1.729, 4.877, 15.047], [-5.311, 10.563, 15.109], [2.555, 9.096, 15.182], [-2.723, 10.079, 15.174], [-6.01, 6.281, 15.201], [-1.255, 2.634, 17.364], [-2.231, 5.026, 17.174], [-3.136, 7.383, 17.895], [-4.772, 5.499, 17.5], [-5.816, 7.855, 17.576], [-6.803, 10.2, 17.382], [0.312, 4.577, 17.964], [-0.602, 6.89, 17.16], [-1.494, 9.245, 17.569], [-4.139, 9.722, 17.454], [-5.136, 12.095, 17.501], [2.017, 6.44, 17.221], [1.048, 8.793, 17.399], [0.115, 11.14, 17.148], [-2.462, 11.648, 17.375], [-3.484, 13.993, 17.417], [3.654, 8.293, 18.008], [2.426, 9.187, 20.216], [-2.47, 3.516, 19.574], [-3.452, 5.834, 20.014], [-1.116, 11.959, 19.741], [-6.12, 6.34, 19.785], [-7.028, 8.689, 20.407], [0.067, 3.014, 20.276], [-0.816, 5.391, 20.309], [-1.78, 7.738, 20.204], [-4.455, 8.184, 20.509], [-5.37, 10.491, 19.876], [1.779, 4.855, 20.299], [0.836, 7.218, 19.589], [-0.084, 9.609, 20.144], [-2.774, 10.027, 19.858], [-3.732, 12.417, 19.917], [3.377, 6.766, 20.23]]}, "structure_relaxed_in_r2scan": {"lattice_angstrom": [[4.015, 8.029, 0.0], [-8.029, 8.029, 0.0], [1.862, -1.817, 39.917]], "species": ["Zn", "Zn", "Zn", "Zn", "Zn", "Zn", "Zn", "Zn", "Zn", "Zn", "Zn", "Zn", "Zn", "Zn", "Zn", "Zn", "Zn", "Zn", "Zn", "Zn", "Zn", "Zn", "Zn", "Zn", "Zn", "Zn", "Zn", "Zn", "Zn", "Zn", "Zn", "Zn", "Zn", "Zn", "Zn", "Zn", "As", "As", "As", "As", "As", "As", "Al", "Al", "Al", "Al", "Al", "Al", "As", "As", "As", "As", "As", "As", "Ga", "Ga", "Ga", "Ga", "Ga", "Ga", "As", "As", "As", "As", "As", "As", "Al", "Al", "Al", "Al", "Al", "Al", "As", "As", "As", "As", "As", "As", "Ga", "Ga", "Ga", "Ga", "Ga", "Ga", "As", "As", "As", "As", "As", "As", "Al", "Al", "Al", "Al", "Al", "Al", "As", "As", "As", "As", "As", "As", "Ga", "Ga", "Ga", "Ga", "Ga", "Ga", "As", "As", "As", "As", "As", "As", "Al", "Al", "Al", "Al", "Al", "Al", "As", "As", "As", "As", "As", "As", "Ga", "Ga", "Ga", "Ga", "Ga", "Ga", "As", "As", "As", "As", "As", "As", "Zn", "Zn", "Zn", "Zn", "Zn", "Zn", "Zn", "Zn", "Zn", "Zn", "Zn", "Zn", "Zn", "Zn", "Zn", "Zn", "Zn", "Zn", "Zn", "Zn", "Zn", "Zn", "Zn", "Zn", "Zn", "Zn", "Zn", "Zn", "Zn", "Zn", "Zn", "Zn", "Zn", "Zn", "Zn", "Zn", "Zn", "Zn", "Zn", "Zn", "Zn", "Zn", "Zn", "Zn", "Zn", "Zn", "Zn", "Zn", "Zn", "Zn", "Zn", "Zn", "Zn", "Zn", "Zn", "Zn", "Zn", "Zn"], "cartesian_positions_angstrom": [[-4.321, 13.542, -17.063], [-6.598, 7.415, -17.618], [-4.028, 6.725, -17.131], [0.228, 8.413, -17.573], [2.766, 7.941, -17.576], [-0.632, 10.747, -16.854], [-1.776, 12.997, -17.328], [-3.325, 11.144, -16.667], [-2.063, 2.496, -16.94], [-2.405, 8.742, -17.099], [0.426, 1.83, -16.891], [-1.377, 6.263, -16.873], [-5.042, 9.276, -16.81], [1.152, 5.998, -16.84], [-5.914, 11.675, -16.198], [-3.943, 15.688, -15.242], [-1.058, 8.703, -14.817], [-4.396, 4.898, -15.075], [-3.006, 13.343, -14.7], [-5.4, 7.375, -14.762], [0.693, 10.488, -14.645], [-2.772, 6.866, -14.686], [-0.784, 2.158, -14.61], [1.686, 8.056, -14.306], [-0.093, 6.11, -14.545], [-3.752, 9.543, -14.555], [2.441, 5.529, -14.413], [-1.929, 4.474, -14.112], [-6.321, 9.936, -14.242], [-1.872, 11.108, -14.013], [-4.097, 11.803, -12.906], [0.162, 3.95, -12.864], [-0.075, 7.91, -12.511], [-4.026, 7.997, -12.568], [-0.017, 0.327, -12.72], [-3.945, 3.909, -12.449], [2.057, 3.96, -11.398], [-2.076, 11.962, -11.36], [-2.052, 7.989, -11.24], [-1.856, 4.028, -11.304], [2.025, 8.034, -11.342], [-6.083, 7.998, -11.361], [2.037, 5.981, -9.976], [-6.016, 10.002, -9.939], [-2.032, 14.019, -9.961], [-2.01, 10.008, -9.872], [-1.993, 5.993, -9.856], [-2.008, 2.005, -9.92], [-4.015, 14.02, -8.518], [-4.043, 5.994, -8.515], [0.046, 6.004, -8.507], [0.007, 1.993, -8.512], [0.012, 10.028, -8.49], [-4.031, 10.019, -8.491], [-4.008, 16.042, -7.102], [-4.021, 8.006, -7.09], [0.02, 8.011, -7.086], [0.009, 4.0, -7.089], [-4.023, 12.028, -7.082], [-4.022, 4.005, -7.077], [-2.014, 12.041, -5.662], [-6.024, 8.024, -5.666], [2.006, 4.012, -5.659], [2.022, 8.026, -5.665], [-2.004, 4.016, -5.669], [-2.003, 8.023, -5.675], [-2.007, 10.037, -4.256], [-6.022, 6.022, -4.256], [-6.022, 10.037, -4.256], [2.007, 6.022, -4.256], [2.007, 10.037, -4.256], [-2.007, 6.022, -4.256], [0.0, 10.037, -2.844], [-4.015, 6.022, -2.844], [-4.015, 10.037, -2.844], [-4.015, 14.051, -2.844], [0.0, 2.007, -2.844], [0.0, 6.022, -2.844], [0.0, 12.044, -1.422], [-4.015, 8.029, -1.422], [-4.015, 12.044, -1.422], [0.0, 0.0, -1.422], [0.0, 4.015, -1.422], [0.0, 8.029, -1.422], [-2.007, 12.044, 0.0], [-6.022, 8.029, 0.0], [2.007, 4.015, 0.0], [2.007, 8.029, 0.0], [-2.007, 4.015, 0.0], [-2.007, 8.029, 0.0], [-2.007, 10.037, 1.411], [-6.022, 6.022, 1.411], [-6.022, 10.037, 1.411], [2.007, 6.022, 1.411], [2.007, 10.037, 1.411], [-2.007, 6.022, 1.411], [0.0, 10.037, 2.822], [-4.015, 6.022, 2.822], [-4.015, 10.037, 2.822], [-4.015, 14.051, 2.822], [0.0, 2.007, 2.822], [0.0, 6.022, 2.822], [0.0, 12.044, 4.245], [-4.015, 8.029, 4.245], [-4.015, 12.044, 4.245], [0.0, 0.0, 4.245], [0.0, 4.015, 4.245], [0.0, 8.029, 4.245], [-2.01, 12.049, 5.664], [-6.021, 8.026, 5.662], [2.008, 4.02, 5.658], [2.008, 8.029, 5.664], [-2.005, 4.022, 5.661], [-2.009, 8.032, 5.66], [2.013, 10.043, 7.063], [-6.027, 10.039, 7.057], [-2.012, 10.039, 7.065], [2.003, 6.021, 7.074], [-1.999, 6.03, 7.073], [-2.013, 14.053, 7.078], [-0.002, 10.043, 8.461], [0.007, 2.01, 8.472], [0.003, 6.025, 8.49], [-4.012, 6.026, 8.48], [-4.021, 14.052, 8.495], [-4.025, 10.049, 8.474], [0.011, 4.007, 9.897], [-3.991, 4.008, 9.887], [0.05, 8.05, 9.887], [3.981, 8.042, 9.898], [-4.02, 8.044, 9.88], [-4.072, 12.04, 9.91], [-1.992, 3.985, 11.321], [-1.983, 8.082, 11.264], [1.979, 4.011, 11.357], [2.002, 8.069, 11.369], [-2.014, 12.104, 11.362], [-6.034, 7.987, 11.373], [-2.162, 6.027, 12.492], [-4.776, 6.028, 12.488], [-3.309, 14.113, 12.583], [2.09, 6.026, 12.647], [-6.046, 10.035, 12.657], [-1.944, 10.054, 12.633], [-2.066, 2.04, 12.733], [-1.862, 7.863, 14.275], [0.081, 3.055, 14.914], [-1.134, 12.006, 14.413], [0.797, 7.321, 14.613], [3.412, 6.823, 14.763], [-3.74, 12.459, 14.719], [-4.404, 8.236, 15.167], [-3.508, 5.916, 14.677], [-6.982, 8.707, 14.699], [-2.532, 3.549, 14.984], [-0.149, 9.654, 14.822], [-0.868, 5.483, 14.857], [1.701, 4.956, 15.128], [-5.383, 10.601, 15.073], [2.484, 9.165, 15.172], [-2.753, 10.147, 15.115], [-6.07, 6.334, 15.09], [-1.263, 2.874, 17.481], [-2.238, 5.272, 17.159], [-3.043, 7.63, 18.131], [-4.781, 5.851, 17.258], [-5.791, 8.105, 18.183], [-6.727, 10.435, 17.413], [0.362, 4.779, 18.019], [-0.557, 7.132, 17.155], [-1.472, 9.539, 17.37], [-4.123, 9.932, 17.348], [-5.035, 12.31, 18.096], [2.054, 6.654, 17.244], [1.064, 9.03, 17.626], [0.164, 11.458, 17.913], [-2.429, 11.881, 17.778], [-3.425, 14.225, 17.266], [3.679, 8.552, 18.11], [2.417, 8.734, 20.529], [-2.476, 3.083, 20.172], [-3.443, 5.492, 19.677], [-1.14, 11.613, 20.281], [-6.078, 5.956, 19.853], [-7.029, 8.32, 20.667], [0.024, 2.631, 21.11], [-0.83, 5.006, 20.549], [-1.876, 7.357, 20.564], [-4.432, 7.878, 20.756], [-5.425, 10.2, 19.906], [1.726, 4.52, 20.556], [0.712, 6.92, 19.727], [-0.155, 9.204, 20.78], [-2.767, 9.699, 19.878], [-3.737, 12.028, 20.616], [3.383, 6.427, 19.75]]}}, {"contact_face": "(0001)", "contact_strains_percent": [5.3, -4.1], "area_angstrom2": 96.7, "formula": "Al24As54Ga24Zn79", "electron_barrier_eV": 1.04, "hole_barrier_eV": 0.7, "interface_energy_J_per_m2": 0.4, "rough_electron_barriers_at_the_semiconductors_upper_and_lower_faces_from_the_field_in_its_middle_eV": [1.11, 0.97], "k_mesh": [4, 4, 1], "largest_force_eV_per_angstrom": 0.049, "relaxation_settled": true, "thickest_mixed_layer_angstrom": 0.0, "contact_atoms": 79, "contact_atoms_over_3.6_angstrom_from_the_semiconductors": 60, "structure_from_the_learned_potential": {"lattice_angstrom": [[4.015, 8.029, 0.0], [-8.029, 8.029, 0.0], [2.553, -5.513, 36.835]], "species": ["Zn", "Zn", "Zn", "Zn", "Zn", "Zn", "Zn", "Zn", "Zn", "Zn", "Zn", "Zn", "Zn", "Zn", "Zn", "Zn", "Zn", "Zn", "Zn", "Zn", "Zn", "Zn", "Zn", "Zn", "As", "As", "As", "As", "As", "As", "Al", "Al", "Al", "Al", "Al", "Al", "As", "As", "As", "As", "As", "As", "Ga", "Ga", "Ga", "Ga", "Ga", "Ga", "As", "As", "As", "As", "As", "As", "Al", "Al", "Al", "Al", "Al", "Al", "As", "As", "As", "As", "As", "As", "Ga", "Ga", "Ga", "Ga", "Ga", "Ga", "As", "As", "As", "As", "As", "As", "Al", "Al", "Al", "Al", "Al", "Al", "As", "As", "As", "As", "As", "As", "Ga", "Ga", "Ga", "Ga", "Ga", "Ga", "As", "As", "As", "As", "As", "As", "Al", "Al", "Al", "Al", "Al", "Al", "As", "As", "As", "As", "As", "As", "Ga", "Ga", "Ga", "Ga", "Ga", "Ga", "As", "As", "As", "As", "As", "As", "Zn", "Zn", "Zn", "Zn", "Zn", "Zn", "Zn", "Zn", "Zn", "Zn", "Zn", "Zn", "Zn", "Zn", "Zn", "Zn", "Zn", "Zn", "Zn", "Zn", "Zn", "Zn", "Zn", "Zn", "Zn", "Zn", "Zn", "Zn", "Zn", "Zn", "Zn", "Zn", "Zn", "Zn", "Zn", "Zn", "Zn", "Zn", "Zn", "Zn", "Zn", "Zn", "Zn", "Zn", "Zn", "Zn", "Zn", "Zn", "Zn", "Zn", "Zn", "Zn", "Zn", "Zn", "Zn"], "cartesian_positions_angstrom": [[-1.565, 10.358, -15.201], [-3.39, 3.842, -15.195], [3.227, 8.331, -15.096], [1.304, 4.306, -15.04], [-4.093, 11.403, -15.001], [-6.667, 9.813, -15.063], [-4.069, 8.799, -14.922], [-6.336, 7.308, -14.958], [1.023, 6.802, -14.96], [-1.895, 12.866, -15.049], [0.827, 9.353, -14.97], [-1.502, 7.842, -14.932], [-1.2, 5.329, -14.921], [-1.036, 2.8, -14.896], [-3.742, 6.311, -14.641], [-4.547, 13.87, -14.585], [-2.729, 9.997, -12.963], [-5.334, 10.063, -12.931], [-0.024, 4.118, -12.775], [0.021, 7.952, -12.774], [-3.999, 15.636, -12.716], [-4.004, 4.589, -12.738], [-4.009, 12.502, -12.549], [-3.999, 7.563, -12.492], [-2.026, 4.04, -11.445], [2.021, 8.023, -11.439], [-1.94, 12.055, -11.386], [1.941, 4.006, -11.35], [-6.073, 8.019, -11.328], [-1.922, 8.056, -11.319], [2.001, 10.049, -10.019], [1.992, 6.08, -9.936], [-1.981, 5.975, -9.936], [-6.062, 10.038, -9.869], [-1.965, 10.067, -9.876], [-2.009, 14.039, -9.879], [-4.012, 10.048, -8.528], [0.047, 10.051, -8.518], [-0.052, 2.011, -8.521], [-3.992, 6.029, -8.52], [0.005, 6.024, -8.512], [-4.035, 14.044, -8.516], [4.004, 8.033, -7.093], [-3.998, 4.023, -7.088], [0.007, 8.038, -7.093], [-0.003, 4.015, -7.089], [-4.008, 8.038, -7.091], [-4.016, 12.045, -7.08], [-1.999, 12.044, -5.672], [-6.023, 8.031, -5.677], [2.004, 4.012, -5.667], [2.006, 8.028, -5.664], [-2.002, 4.017, -5.66], [-2.001, 8.032, -5.67], [-2.007, 10.037, -4.256], [-6.022, 6.022, -4.256], [-6.022, 10.037, -4.256], [2.007, 6.022, -4.256], [2.007, 10.037, -4.256], [-2.007, 6.022, -4.256], [0.0, 10.037, -2.844], [-4.015, 6.022, -2.844], [-4.015, 10.037, -2.844], [-4.015, 14.051, -2.844], [0.0, 2.007, -2.844], [0.0, 6.022, -2.844], [0.0, 12.044, -1.422], [-4.015, 8.029, -1.422], [-4.015, 12.044, -1.422], [0.0, 0.0, -1.422], [0.0, 4.015, -1.422], [0.0, 8.029, -1.422], [-2.007, 12.044, 0.0], [-6.022, 8.029, 0.0], [2.007, 4.015, 0.0], [2.007, 8.029, 0.0], [-2.007, 4.015, 0.0], [-2.007, 8.029, 0.0], [-2.007, 10.037, 1.411], [-6.022, 6.022, 1.411], [-6.022, 10.037, 1.411], [2.007, 6.022, 1.411], [2.007, 10.037, 1.411], [-2.007, 6.022, 1.411], [0.0, 10.037, 2.822], [-4.015, 6.022, 2.822], [-4.015, 10.037, 2.822], [-4.015, 14.051, 2.822], [0.0, 2.007, 2.822], [0.0, 6.022, 2.822], [0.0, 12.044, 4.245], [-4.015, 8.029, 4.245], [-4.015, 12.044, 4.245], [0.0, 0.0, 4.245], [0.0, 4.015, 4.245], [0.0, 8.029, 4.245], [-2.007, 12.044, 5.671], [-6.02, 8.022, 5.67], [2.007, 4.01, 5.671], [2.005, 8.021, 5.67], [-2.005, 4.013, 5.672], [-2.005, 8.025, 5.67], [-2.007, 10.035, 7.075], [2.004, 10.03, 7.074], [-6.019, 10.028, 7.076], [1.995, 6.015, 7.086], [-1.999, 6.02, 7.085], [-2.006, 14.048, 7.09], [-0.003, 1.998, 8.487], [0.001, 10.027, 8.495], [-4.026, 14.045, 8.496], [-4.012, 10.022, 8.483], [-4.003, 6.012, 8.501], [-0.003, 6.014, 8.524], [-8.027, 8.026, 9.91], [0.012, 12.03, 9.916], [-4.02, 12.026, 9.897], [0.019, 3.985, 9.924], [-3.993, 8.024, 9.912], [-0.032, 8.035, 9.931], [-2.025, 12.028, 11.338], [-5.999, 8.023, 11.344], [-6.002, 12.029, 11.352], [-2.023, 8.007, 11.391], [-2.007, 3.913, 11.436], [2.011, 8.105, 11.422], [-1.904, 5.984, 12.666], [1.928, 6.017, 12.614], [-6.193, 10.032, 12.664], [-1.812, 10.028, 12.674], [-6.016, 6.01, 12.64], [0.774, 10.024, 12.721], [-0.76, 1.976, 12.73], [-2.989, 12.006, 14.213], [-2.188, 4.476, 14.799], [-4.973, 8.026, 14.254], [-7.501, 8.962, 14.776], [0.036, 6.006, 14.67], [0.352, 3.505, 14.609], [-0.313, 8.506, 14.676], [-0.497, 11.077, 14.762], [-5.432, 12.997, 14.869], [2.273, 7.532, 14.71], [-4.736, 5.547, 14.894], [-3.294, 14.49, 14.874], [-2.823, 9.532, 15.004], [-2.549, 7.028, 14.938], [-5.188, 10.488, 14.983], [2.011, 10.014, 15.139], [-2.139, 10.862, 17.202], [-4.139, 6.831, 17.202], [-2.378, 13.361, 17.175], [-4.392, 9.339, 17.229], [-6.6, 7.847, 17.091], [-4.882, 14.36, 17.138], [-4.633, 11.854, 17.186], [-6.946, 10.336, 17.106], [2.884, 8.831, 17.27], [0.846, 4.826, 17.056], [-1.412, 3.325, 17.299], [0.298, 9.827, 17.167], [0.621, 7.328, 17.058], [-1.642, 5.815, 17.255], [-3.896, 4.319, 17.147], [-1.898, 8.326, 17.199], [-0.474, 11.017, 19.458], [-2.503, 7.011, 19.561], [-4.757, 5.505, 19.499], [-2.755, 9.498, 19.558], [-5.037, 8.017, 19.472], [-3.218, 14.547, 19.488], [-2.991, 12.031, 19.414], [-5.267, 10.517, 19.498], [-7.535, 9.015, 19.559], [-5.49, 13.027, 19.44], [0.299, 3.481, 19.398], [2.012, 9.988, 19.647], [2.264, 7.511, 19.42], [0.024, 6.01, 19.44], [-2.208, 4.493, 19.646], [-0.269, 8.505, 19.458]]}, "structure_relaxed_in_r2scan": {"lattice_angstrom": [[4.015, 8.029, 0.0], [-8.029, 8.029, 0.0], [2.438, -5.574, 36.864]], "species": ["Zn", "Zn", "Zn", "Zn", "Zn", "Zn", "Zn", "Zn", "Zn", "Zn", "Zn", "Zn", "Zn", "Zn", "Zn", "Zn", "Zn", "Zn", "Zn", "Zn", "Zn", "Zn", "Zn", "Zn", "As", "As", "As", "As", "As", "As", "Al", "Al", "Al", "Al", "Al", "Al", "As", "As", "As", "As", "As", "As", "Ga", "Ga", "Ga", "Ga", "Ga", "Ga", "As", "As", "As", "As", "As", "As", "Al", "Al", "Al", "Al", "Al", "Al", "As", "As", "As", "As", "As", "As", "Ga", "Ga", "Ga", "Ga", "Ga", "Ga", "As", "As", "As", "As", "As", "As", "Al", "Al", "Al", "Al", "Al", "Al", "As", "As", "As", "As", "As", "As", "Ga", "Ga", "Ga", "Ga", "Ga", "Ga", "As", "As", "As", "As", "As", "As", "Al", "Al", "Al", "Al", "Al", "Al", "As", "As", "As", "As", "As", "As", "Ga", "Ga", "Ga", "Ga", "Ga", "Ga", "As", "As", "As", "As", "As", "As", "Zn", "Zn", "Zn", "Zn", "Zn", "Zn", "Zn", "Zn", "Zn", "Zn", "Zn", "Zn", "Zn", "Zn", "Zn", "Zn", "Zn", "Zn", "Zn", "Zn", "Zn", "Zn", "Zn", "Zn", "Zn", "Zn", "Zn", "Zn", "Zn", "Zn", "Zn", "Zn", "Zn", "Zn", "Zn", "Zn", "Zn", "Zn", "Zn", "Zn", "Zn", "Zn", "Zn", "Zn", "Zn", "Zn", "Zn", "Zn", "Zn", "Zn", "Zn", "Zn", "Zn", "Zn", "Zn"], "cartesian_positions_angstrom": [[-1.551, 10.371, -15.202], [-3.395, 3.837, -15.087], [3.247, 8.346, -15.034], [1.303, 4.339, -15.007], [-4.13, 11.407, -15.064], [-6.588, 9.83, -15.08], [-4.069, 8.801, -14.962], [-6.329, 7.302, -14.998], [1.03, 6.829, -14.98], [-1.911, 12.883, -15.043], [0.854, 9.365, -14.977], [-1.525, 7.84, -14.942], [-1.237, 5.35, -14.927], [-0.982, 2.821, -14.949], [-3.762, 6.315, -14.634], [-4.549, 13.872, -14.59], [-2.723, 9.992, -12.972], [-5.29, 10.007, -12.901], [-0.064, 4.066, -12.786], [0.039, 7.949, -12.79], [-4.001, 15.523, -12.677], [-4.022, 4.734, -12.653], [-4.034, 12.461, -12.567], [-3.992, 7.537, -12.483], [-2.044, 4.042, -11.422], [2.021, 8.018, -11.421], [-1.957, 12.054, -11.372], [1.903, 3.976, -11.353], [-6.08, 8.016, -11.312], [-1.897, 8.074, -11.32], [1.996, 10.044, -10.008], [1.988, 6.064, -9.945], [-1.975, 5.982, -9.938], [-6.078, 10.027, -9.866], [-1.962, 10.071, -9.88], [-2.015, 14.034, -9.874], [-4.017, 10.043, -8.526], [0.042, 10.052, -8.5], [-0.059, 2.007, -8.501], [-3.991, 6.029, -8.516], [0.007, 6.023, -8.501], [-4.042, 14.042, -8.509], [3.998, 8.028, -7.088], [-3.999, 4.024, -7.084], [0.004, 8.038, -7.091], [-0.006, 4.014, -7.086], [-4.013, 8.037, -7.095], [-4.021, 12.038, -7.086], [-2.005, 12.045, -5.674], [-6.026, 8.03, -5.677], [2.004, 4.012, -5.666], [2.002, 8.027, -5.661], [-2.003, 4.019, -5.658], [-2.007, 8.032, -5.672], [-2.007, 10.037, -4.256], [-6.022, 6.022, -4.256], [-6.022, 10.037, -4.256], [2.007, 6.022, -4.256], [2.007, 10.037, -4.256], [-2.007, 6.022, -4.256], [0.0, 10.037, -2.844], [-4.015, 6.022, -2.844], [-4.015, 10.037, -2.844], [-4.015, 14.051, -2.844], [0.0, 2.007, -2.844], [0.0, 6.022, -2.844], [0.0, 12.044, -1.422], [-4.015, 8.029, -1.422], [-4.015, 12.044, -1.422], [0.0, 0.0, -1.422], [0.0, 4.015, -1.422], [0.0, 8.029, -1.422], [-2.007, 12.044, 0.0], [-6.022, 8.029, 0.0], [2.007, 4.015, 0.0], [2.007, 8.029, 0.0], [-2.007, 4.015, 0.0], [-2.007, 8.029, 0.0], [-2.007, 10.037, 1.411], [-6.022, 6.022, 1.411], [-6.022, 10.037, 1.411], [2.007, 6.022, 1.411], [2.007, 10.037, 1.411], [-2.007, 6.022, 1.411], [0.0, 10.037, 2.822], [-4.015, 6.022, 2.822], [-4.015, 10.037, 2.822], [-4.015, 14.051, 2.822], [0.0, 2.007, 2.822], [0.0, 6.022, 2.822], [0.0, 12.044, 4.245], [-4.015, 8.029, 4.245], [-4.015, 12.044, 4.245], [0.0, 0.0, 4.245], [0.0, 4.015, 4.245], [0.0, 8.029, 4.245], [-2.006, 12.049, 5.665], [-6.019, 8.026, 5.662], [2.008, 4.015, 5.665], [2.005, 8.03, 5.663], [-2.006, 4.017, 5.667], [-2.006, 8.03, 5.663], [-2.007, 10.04, 7.078], [2.006, 10.036, 7.082], [-6.012, 10.032, 7.077], [2.003, 6.024, 7.079], [-2.002, 6.026, 7.083], [-2.001, 14.054, 7.086], [0.006, 2.006, 8.482], [-0.003, 10.043, 8.496], [-4.018, 14.057, 8.483], [-4.007, 10.033, 8.489], [-4.004, 6.026, 8.498], [0.002, 6.03, 8.501], [-8.02, 8.032, 9.909], [0.006, 12.05, 9.926], [-4.024, 12.05, 9.899], [0.032, 4.011, 9.908], [-3.99, 8.033, 9.927], [-0.025, 8.04, 9.928], [-2.034, 12.045, 11.334], [-5.997, 8.052, 11.337], [-6.0, 12.062, 11.329], [-2.01, 8.021, 11.387], [-1.987, 3.937, 11.39], [2.017, 8.125, 11.387], [-1.854, 5.977, 12.638], [1.902, 6.059, 12.593], [-6.236, 10.067, 12.657], [-1.758, 10.044, 12.676], [-5.987, 6.036, 12.625], [0.773, 10.052, 12.678], [-0.748, 2.015, 12.676], [-2.94, 12.003, 14.234], [-2.169, 4.474, 14.785], [-5.008, 8.028, 14.365], [-7.499, 8.966, 14.748], [0.072, 6.0, 14.635], [0.361, 3.497, 14.612], [-0.308, 8.5, 14.758], [-0.456, 11.063, 14.755], [-5.387, 12.984, 14.808], [2.271, 7.522, 14.748], [-4.686, 5.52, 14.856], [-3.255, 14.503, 14.879], [-2.817, 9.531, 14.979], [-2.55, 7.041, 14.888], [-5.186, 10.495, 14.972], [2.031, 10.011, 15.075], [-2.156, 10.841, 17.225], [-4.162, 6.822, 17.21], [-2.379, 13.347, 17.164], [-4.422, 9.323, 17.214], [-6.646, 7.824, 17.17], [-4.894, 14.349, 17.152], [-4.66, 11.836, 17.214], [-6.961, 10.324, 17.118], [2.857, 8.819, 17.283], [0.883, 4.824, 17.087], [-1.401, 3.326, 17.268], [0.313, 9.831, 17.138], [0.61, 7.312, 17.105], [-1.647, 5.805, 17.219], [-3.897, 4.313, 17.217], [-1.911, 8.316, 17.238], [-0.526, 10.982, 19.478], [-2.538, 6.986, 19.527], [-4.795, 5.492, 19.519], [-2.77, 9.47, 19.553], [-5.074, 7.999, 19.497], [-3.275, 14.518, 19.537], [-3.027, 12.005, 19.425], [-5.271, 10.502, 19.513], [-7.542, 9.0, 19.448], [-5.516, 13.018, 19.462], [0.259, 3.459, 19.398], [1.988, 9.962, 19.6], [2.24, 7.495, 19.478], [-0.01, 5.99, 19.464], [-2.247, 4.464, 19.593], [-0.28, 8.483, 19.436]]}}], "notes_on_the_results": {"notes": ["in cells 1, 2, 3 and 4 the two interfaces together are rich in the semiconductor's anions, as the search could choose among a face's endings and add atoms; a real contact with fewer to draw on could have another barrier", "in cell 3 part of the thin contact has sheared or left its crystal's sites, and the interface energy includes what that gained", "the search could add or remove atoms at the chemical potentials given, as if from a reservoir, and the interface energy includes what that gained; had the two crystals been their only source, with pure elements left over or the alloy's proportions shifted, the same cells would give 0.70 J/m², or less if those elements reacted in turn", "in cell 1 the thin contact has sheared, changed its structure or lost its order, as most atoms in its middle have left its crystal's sites, and the interface energy includes what that gained", "the learned potential has this contact's own cell up to 12% from r²SCAN's, so its choice of cells is less sure", "along (001) this ordered alloy is a stack of pure planes, and the search tried only three of each face's four endings, so which parent compound's layer meets the contact, and a surplus of up to a plane, may come from that limit or from only a slight preference"]}, "run_times": ["structure search with the learned potential PET-MAD, 5 runs (118 to 196 atoms): 532 to 1,493 s each on 16 vCPUs (AMD EPYC, Intel Xeon).", "r²SCAN relaxation in our DFT code, 3 runs (118 to 181 atoms): 112 to 358 s each on 16 vCPUs (AMD EPYC).", "r²SCAN single point in our DFT code (118 atoms): 632 s on 16 vCPUs (AMD EPYC).", "r²SCAN single point in our DFT code, 3 runs (177 to 196 atoms): 212 to 290 s each on 60 vCPUs (AMD EPYC, Intel Xeon).", "r²SCAN relaxation in our DFT code (196 atoms): 693 s on 60 vCPUs (Intel Xeon).", "r²SCAN relaxation of the bulk contact, strained and unstrained, in our DFT code, 4 runs (2 atoms): 694 to 1,255 s each on 4 vCPUs (Intel Xeon)."]}